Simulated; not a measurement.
{"material": "amorphous SiO₂/largely crystalline HfO₂ with an oxide layer of 75% Gd and 25% Ra", "family": "dipole layers between amorphous silica and largely crystalline hafnia", "design": {"dopant": "Gd", "codopant": "Ra", "share": 25}, "added_cations_1e14_per_cm2": {"Gd": 5.44, "Ra": 1.81}, "method": "Learned potentials made this structure. NEP89 quenched the two films, and PET-MAD relaxed them, and then, with every mass set to 25 u, melted the middle of the stack at 5000 K, held it at 3200 K for 4.5 ps, cooled it to 1400 K in 9 ps and then to 100 K, and relaxed it. r²SCAN in VASP at 420 eV (PAW, Γ point, dipole correction) then relaxed it for up to 12 steps, towards 0.12 eV/Å. Atoms tagged 0 stayed where the potentials put them, and those tagged 2 moved as one body. A threshold shift is the vacuum step of a blank, which is the same stack with a layer of HfO₂, less this stack's. The learned potential is poor for open 4f shells, so it melted Y in place of Gd, and only the DFT relaxation tells the two apart. There Gd is trivalent, with its 4f electrons held in the core, so their levels are left out of the gap. Our DFT code has no PAW file of Eu, Gd or Yb with 4f in the core, so VASP calculated these cells. The undoped ones are our DFT code's.", "check_against_measurements": "This method missed its check: for six elements, differences between mean shifts were 0.32 V off, where 0.25 was allowed and predicting no change gives 0.44. That supports a large change's direction, and not its size. The other quantities are unchecked. Measured with Gd alone, in other stacks: about −0.35 V from a cap of unknown dose, though +0.11 V without the gate's silicon overlayer (Caraveo-Frescas et al., Applied Physics Letters, 2012). No measured shift was compared for Ra.", "limits": "There is no silicon channel, gate metal or fixed charge, and the layer was put at the interface by hand. The potentials have no explicit long-range electrostatics. PET-MAD's energies favour large dipoles more than r²SCAN's do, so it probably exaggerates differences between layers. The slab's free faces can set its gap. The melt's height is fixed by an assumed volume for each oxide, which the added thickness mostly repeats.", "note": "This is one small glass. Its step scatters from glass to glass by 0.6 to 1.2 V, depending on the layer, so only the mean of many is a prediction. A state's shares are of its weight inside VASP's PAW spheres, and another division would give other shares.", "zero_of_the_shifts": "The blank only adds HfO₂ to HfO₂, which should shift nothing, yet its vacuum step lies 0.26 ± 0.05 V from that of the stack with no layer, for an unknown cause. So the zero of these shifts is unsure by about that much, and those from the blank were mostly more negative than the measured ones.", "threshold_shift_of_all_cells_V": {"mean": -0.665, "standard_error": 0.073, "cells": 128, "mean_from_the_stack_with_no_layer": -0.4}, "r2SCAN": {"vacuum_step_hafnia_less_silica_eV": -0.96, "slab_gap_eV": 4.209, "highest_filled_state_shares": {"O": 0.94, "Si": 0.0, "Hf": 0.06, "Gd": 0.0, "Ra": 0.0}, "lowest_empty_state_shares": {"O": 0.17, "Si": 0.01, "Hf": 0.65, "Gd": 0.17, "Ra": 0.01}, "threshold_shift_V": -0.629, "largest_force_left_eV_per_angstrom": 0.276, "dopants": {"Gd": {"effective_coordination_number": 5.57, "oxygen_bond_angstrom": 2.3, "share_of_its_oxygens_on_Si": 0.52, "share_of_its_oxygens_on_Hf": 0.56}, "Ra": {"effective_coordination_number": 7.39, "oxygen_bond_angstrom": 2.839, "share_of_its_oxygens_on_Si": 0.12, "share_of_its_oxygens_on_Hf": 1.0}}, "Si_O_Si_bridges": 41, "oxygens_on_one_Si": 14, "O_O_bonds": 0}, "structure_from_the_learned_potentials": {"cell_angstrom": [10.5, 10.5, 29.0], "elements": "O Si O O Si O O O O O O O Si Si O O Si Si O O Si O O O O O O Si Si O Si Si O Si Si Si O Si O O O Si Si O O O O O Si Si O O Si Si O O O O O O Si O O O O Si O O O O Si O O O O Hf O O Hf O O O O O O O Hf O O O O O O Hf O O O O Hf O O O Hf Hf O O Hf Hf O O O O O O O O Hf O Hf O Hf Hf O Hf O Hf O Hf O Hf Hf O Hf O O Hf O Hf Hf O O Hf O Hf Gd O O O O Gd Gd Gd Gd Ra Gd O O O O O O Ra O", "tags": "1110101000100111000001001001111110110001010111110001001000010100101100101222221122111122212121221122121111222111111212221222212121112121222112111111111111111111111", "positions_angstrom": [[2.584, 5.468, 10.225], [2.709, 6.763, 11.152], [0.357, 3.142, 11.972], [10.174, 3.996, 5.176], [4.74, 2.308, 11.234], [6.128, 1.006, 5.654], [5.704, 1.527, 10.169], [4.032, 7.667, 8.277], [0.287, 7.834, 7.492], [8.171, 8.088, 7.841], [4.247, 7.138, 11.654], [9.475, 1.37, 5.567], [5.433, 10.312, 6.548], [3.107, 4.103, 9.482], [9.659, 9.175, 9.82], [9.077, 0.11, 11.936], [9.619, 8.668, 8.242], [2.504, 10.096, 6.81], [2.319, 4.42, 5.554], [2.261, 8.677, 6.008], [0.765, 8.012, 5.947], [7.02, 6.922, 9.964], [1.303, 0.606, 6.437], [10.314, 9.224, 5.336], [8.86, 7.528, 11.868], [5.412, 8.695, 6.23], [7.575, 3.194, 5.478], [6.202, 6.378, 14.062], [4.807, 8.725, 11.633], [4.367, 3.655, 10.365], [7.324, 7.331, 11.506], [9.296, 0.237, 10.298], [10.069, 4.018, 9.759], [4.936, 7.294, 6.973], [7.431, 4.768, 16.168], [0.49, 2.833, 10.388], [6.409, 2.52, 7.78], [6.594, 1.3, 8.841], [6.242, 6.45, 7.42], [1.917, 3.015, 9.648], [8.523, 5.543, 8.4], [9.402, 0.112, 13.525], [10.264, 0.127, 6.221], [8.046, 0.907, 9.505], [6.065, 4.816, 17.036], [1.902, 6.829, 12.556], [6.798, 6.202, 12.579], [6.408, 8.665, 11.793], [9.132, 2.937, 5.884], [0.816, 5.0, 5.808], [6.099, 10.469, 8.031], [2.218, 7.998, 10.213], [6.217, 2.586, 6.155], [9.75, 4.507, 8.274], [9.79, 7.759, 15.556], [9.269, 3.171, 7.488], [0.504, 5.069, 7.406], [4.152, 6.164, 6.096], [0.719, 6.55, 5.244], [4.426, 9.379, 10.215], [3.755, 4.588, 6.327], [4.862, 5.496, 14.245], [2.544, 9.824, 8.402], [3.454, 4.271, 7.891], [0.385, 9.814, 13.762], [7.463, 6.754, 8.413], [3.951, 9.336, 12.858], [7.495, 3.459, 15.233], [3.888, 0.28, 6.407], [4.923, 3.544, 5.828], [3.307, 8.728, 9.254], [9.679, 10.195, 7.684], [8.358, 9.924, 14.544], [2.797, 2.249, 21.804], [0.072, 2.24, 21.999], [4.201, 7.49, 22.294], [2.83, 0.492, 23.755], [8.081, 0.492, 23.756], [2.714, 1.82, 19.711], [4.476, 7.594, 20.183], [0.065, 5.737, 22.003], [8.075, 3.991, 23.77], [1.103, 2.545, 18.347], [8.74, 5.106, 17.088], [3.504, 3.898, 16.369], [3.679, 1.5, 15.025], [9.448, 3.987, 22.294], [2.825, 3.989, 23.765], [0.391, 0.485, 23.814], [8.813, 9.946, 17.594], [2.789, 5.734, 21.807], [5.735, 2.023, 16.589], [8.039, 5.735, 21.809], [10.104, 3.896, 18.258], [8.048, 2.251, 21.809], [0.072, 9.235, 21.995], [0.774, 9.07, 17.77], [6.781, 8.327, 18.555], [1.539, 2.24, 23.387], [8.078, 7.488, 23.76], [4.078, 9.406, 17.92], [5.637, 7.495, 23.824], [4.817, 3.347, 17.893], [2.062, 2.522, 16.236], [2.95, 9.478, 15.327], [9.215, 3.789, 20.027], [4.201, 3.991, 22.294], [6.79, 2.243, 23.391], [5.318, 9.24, 22.002], [3.462, 1.631, 17.736], [9.291, 7.647, 20.117], [1.728, 7.126, 15.472], [0.624, 5.613, 18.006], [0.358, 3.774, 16.071], [9.354, 0.508, 20.068], [0.387, 7.488, 23.819], [8.318, 9.262, 19.497], [5.641, 0.491, 23.817], [9.453, 7.486, 22.291], [5.634, 3.991, 23.823], [1.01, 9.163, 15.859], [4.207, 0.493, 22.29], [2.826, 7.488, 23.762], [6.785, 5.74, 23.394], [5.322, 2.244, 22.001], [7.813, 2.019, 19.737], [5.315, 5.743, 22.008], [5.152, 9.345, 19.513], [2.796, 9.238, 21.806], [4.431, 0.201, 16.447], [0.191, 5.958, 16.061], [3.751, 3.637, 19.604], [1.538, 9.235, 23.386], [8.909, 2.133, 17.892], [8.048, 9.238, 21.807], [0.102, 0.516, 18.261], [0.384, 3.987, 23.82], [9.458, 0.487, 22.289], [6.788, 9.24, 23.388], [1.444, 0.314, 19.658], [10.222, 5.377, 14.123], [1.534, 5.735, 23.391], [6.274, 10.132, 16.141], [10.433, 3.354, 13.862], [3.548, 7.522, 14.204], [6.786, 0.234, 19.695], [3.414, 1.46, 11.614], [0.882, 0.713, 16.329], [9.365, 1.646, 14.138], [7.807, 1.267, 16.044], [2.624, 0.603, 13.313], [5.081, 3.292, 14.63], [7.569, 8.453, 16.035], [1.731, 7.537, 19.604], [10.378, 7.386, 13.213], [4.16, 0.525, 20.214], [5.776, 7.854, 14.575], [6.405, 3.216, 19.192], [1.647, 2.54, 14.218], [0.028, 1.294, 10.134], [5.441, 2.69, 12.647], [6.813, 5.888, 19.573], [7.406, 6.093, 15.176]]}, "structure_after_r2SCAN": {"cell_angstrom": [10.5, 10.5, 29.0], "elements": "O Si O O Si O O O O O O O Si Si O O Si Si O O Si O O O O O O Si Si O Si Si O Si Si Si O Si O O O Si Si O O O O O Si Si O O Si Si O O O O O O Si O O O O Si O O O O Si O O O O Hf O O Hf O O O O O O O Hf O O O O O O Hf O O O O Hf O O O Hf Hf O O Hf Hf O O O O O O O O Hf O Hf O Hf Hf O Hf O Hf O Hf O Hf Hf O Hf O O Hf O Hf Hf O O Hf O Hf Gd O O O O Gd Gd Gd Gd Ra Gd O O O O O O Ra O", "tags": "1110101000100111000001001001111110110001010111110001001000010100101100101222221122111122212121221122121111222111111212221222212121112121222112111111111111111111111", "positions_angstrom": [[2.589, 5.44, 10.179], [2.757, 6.72, 11.106], [0.349, 3.022, 11.959], [10.174, 3.996, 5.176], [4.705, 2.225, 11.187], [6.128, 1.006, 5.654], [5.665, 1.477, 10.12], [4.032, 7.667, 8.277], [0.287, 7.834, 7.492], [8.171, 8.088, 7.841], [4.307, 7.078, 11.579], [9.475, 1.37, 5.567], [5.433, 10.312, 6.548], [3.097, 4.066, 9.465], [9.678, 9.159, 9.802], [9.128, 0.03, 11.89], [9.619, 8.668, 8.242], [2.504, 10.096, 6.81], [2.319, 4.42, 5.554], [2.261, 8.677, 6.008], [0.765, 8.012, 5.947], [6.98, 6.866, 9.94], [1.303, 0.606, 6.437], [10.314, 9.224, 5.336], [8.927, 7.438, 11.74], [5.412, 8.695, 6.23], [7.575, 3.194, 5.478], [6.306, 6.168, 14.003], [4.886, 8.663, 11.602], [4.337, 3.598, 10.362], [7.38, 7.251, 11.457], [9.305, 0.214, 10.265], [10.085, 4.018, 9.762], [4.936, 7.294, 6.973], [7.608, 4.483, 16.044], [0.486, 2.797, 10.365], [6.409, 2.52, 7.78], [6.594, 1.3, 8.841], [6.242, 6.45, 7.42], [1.905, 2.985, 9.612], [8.523, 5.543, 8.4], [9.515, -0.134, 13.448], [10.264, 0.127, 6.221], [8.038, 0.896, 9.507], [6.205, 4.472, 16.857], [1.988, 6.696, 12.531], [6.895, 6.1, 12.51], [6.485, 8.591, 11.749], [9.132, 2.937, 5.884], [0.816, 5.0, 5.808], [6.099, 10.469, 8.031], [2.237, 7.985, 10.223], [6.217, 2.586, 6.155], [9.75, 4.507, 8.274], [9.927, 7.491, 15.512], [9.269, 3.171, 7.488], [0.504, 5.069, 7.406], [4.152, 6.164, 6.096], [0.719, 6.55, 5.244], [4.444, 9.359, 10.217], [3.755, 4.588, 6.327], [4.965, 5.288, 14.146], [2.544, 9.824, 8.402], [3.454, 4.271, 7.891], [0.49, 9.555, 13.629], [7.463, 6.754, 8.413], [4.082, 9.236, 12.868], [7.738, 3.192, 15.091], [3.888, 0.28, 6.407], [4.923, 3.544, 5.828], [3.312, 8.728, 9.257], [9.679, 10.195, 7.684], [8.501, 9.612, 14.443], [3.04, 1.853, 21.634], [0.314, 1.845, 21.829], [4.444, 7.094, 22.124], [3.072, 0.096, 23.585], [8.324, 0.097, 23.586], [2.936, 1.462, 19.583], [4.711, 7.239, 20.021], [0.308, 5.341, 21.833], [8.318, 3.596, 23.6], [1.321, 2.256, 18.244], [8.884, 4.816, 17.005], [3.625, 3.632, 16.353], [3.748, 1.262, 14.954], [9.691, 3.592, 22.125], [3.068, 3.593, 23.595], [0.633, 0.09, 23.644], [8.999, 9.651, 17.474], [3.031, 5.339, 21.637], [5.869, 1.747, 16.416], [8.281, 5.339, 21.639], [10.302, 3.593, 18.151], [8.29, 1.855, 21.639], [0.314, 8.84, 21.826], [0.935, 8.807, 17.663], [7.005, 7.994, 18.399], [1.781, 1.844, 23.217], [8.32, 7.092, 23.59], [4.318, 9.091, 17.761], [5.879, 7.099, 23.654], [5.008, 3.01, 17.788], [2.209, 2.256, 16.153], [3.059, 9.225, 15.291], [9.426, 3.412, 19.914], [4.444, 3.596, 22.124], [7.032, 1.847, 23.221], [5.56, 8.844, 21.833], [3.66, 1.314, 17.626], [9.505, 7.296, 19.962], [1.857, 6.872, 15.438], [0.781, 5.314, 17.93], [0.483, 3.503, 16.018], [9.574, 0.131, 19.932], [0.629, 7.093, 23.649], [8.537, 8.903, 19.362], [5.884, 0.096, 23.647], [9.696, 7.09, 22.122], [5.877, 3.596, 23.653], [1.117, 8.895, 15.771], [4.45, 0.098, 22.121], [3.068, 7.092, 23.592], [7.028, 5.345, 23.225], [5.565, 1.848, 21.832], [8.043, 1.651, 19.606], [5.557, 5.347, 21.838], [5.369, 8.979, 19.354], [3.038, 8.843, 21.636], [4.572, -0.083, 16.308], [0.327, 5.7, 16.018], [4.043, 3.252, 19.556], [1.78, 8.84, 23.217], [9.155, 1.802, 17.797], [8.29, 8.843, 21.637], [0.298, 0.226, 18.152], [0.626, 3.591, 23.651], [9.701, 0.092, 22.119], [7.03, 8.844, 23.219], [1.639, 0.008, 19.541], [10.325, 5.141, 14.097], [1.776, 5.34, 23.221], [6.422, 9.885, 16.009], [10.499, 3.13, 13.875], [3.651, 7.31, 14.148], [7.012, -0.129, 19.576], [3.373, 1.372, 11.519], [1.049, 0.447, 16.211], [9.544, 1.363, 14.12], [7.99, 0.987, 15.967], [2.65, 0.428, 13.236], [5.186, 3.081, 14.578], [7.695, 8.162, 16.047], [1.915, 7.258, 19.527], [10.418, 7.149, 13.148], [4.369, 0.146, 20.056], [5.894, 7.632, 14.54], [6.661, 2.806, 18.962], [1.768, 2.41, 14.141], [0.02, 1.272, 10.054], [5.471, 2.531, 12.566], [7.011, 5.516, 19.423], [7.529, 5.827, 15.076]]}, "run_times": ["melt and quench of 2 cells with the learned potential PET-MAD, 64 runs (163 atoms): 2,218 to 5,334 s each on 4 vCPUs (AMD EPYC, Intel Xeon).", "r²SCAN relaxation in VASP, 128 runs (163 atoms): 1,166 to 4,806 s each on 16 vCPUs (AMD EPYC, Intel Xeon).", "HSE06 single point in VASP, 4 runs (163 atoms): 1,309 to 2,585 s each on 16 vCPUs (AMD EPYC, Intel Xeon)."]}